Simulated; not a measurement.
{"formula": "In2Ga4Bi", "space_group": "P2/m", "property": "plasma frequency and Fermi velocity", "method": {"name": "r²SCAN", "program": "The DFT code and BoltzTraP2 26.3.1", "known_error": "In our tests on 28 metals, its plasma frequencies missed the measured ones by 13% in the median and were mostly too high, most of all in the magnets Fe and FeSn, at 1.7 and 2.6 times the measured."}, "notes": ["BoltzTraP2 interpolated the bands from 7543 irreducible k-points. The sums over the Fermi surface are at 300 K, without spin–orbit coupling. The plasma frequency is Drude's, unscreened. All electrons are taken to have one mean free path λ, which isn't calculated. Correlations that make electrons heavier are left out."], "values": {"plasma_frequency_eV": 8.02, "rms_fermi_velocity_1e5_m_per_s": 11.9, "resistivity_times_mean_free_path_1e-16_ohm_m2": 9.61, "lowest_plasma_frequency_eV": 5.78, "highest_plasma_frequency_eV": 9.05, "resistivity_times_mean_free_path_along_best_axis_1e-16_ohm_m2": 7.68, "resistivity_times_mean_free_path_along_worst_axis_1e-16_ohm_m2": 16.6}, "structure": {"cell": {"a": 3.24, "b": 3.438, "c": 14.689, "beta": 96.18}, "sites": [["In", "2m", 0.2957, 0, 0.5919], ["Ga", "2m", 0.4124, 0, 0.8266], ["Ga", "2n", 0.1375, 0.5, 0.2744], ["Bi", "1e", 0.5, 0.5, 0]], "relaxed_in": "r²SCAN", "starting_structure": "a calculated one from the Alexandria database"}, "ground_state": {"method": "r²SCAN", "program": "dft", "energy_above_hull_meV_per_atom": 141, "magnetic_order": "none"}, "notes_on_the_results": {"notes": ["The plasma frequency is 9.05 eV along a, 8.81 along b and 5.78 normal to the ab plane, with a root mean square of 8.02. On their own k-mesh, these sums have 0.40 states per eV and atom at the Fermi level.", "The resistivity times λ is 7.68 × 10⁻¹⁶ Ω m² along a, 8.22 along b and 16.6 normal to the ab plane, with a harmonic mean of 9.61.", "The remaining notes are on the crystal's structure and ground state.", "The crystal's structure is within 0.1 Å of space group Cmmm."]}, "run_times": {"this_property": ["r²SCAN single point with band energies, 13 runs (7 atoms, 288 k-points): from 9 s (bands at 144 k-points) to 33 s (bands at 1,886 k-points) on 16 vCPUs (AMD EPYC), summing to 4.0 min.", "BoltzTraP2, band interpolation and Boltzmann transport, 4 runs (7 atoms, 10 bands): from 17 s (944 irreducible k-points) to 59 s (2,700 irreducible k-points) on 4 vCPUs (AMD EPYC), summing to 1.9 min.", "BoltzTraP2, band interpolation and Boltzmann transport (7 atoms, 10 bands, 7,543 irreducible k-points): 3.5 min on 32 vCPUs (AMD EPYC).", "Together these used 3.1 vCPU-hours."]}}